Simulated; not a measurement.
{"material": "amorphous Si₅₆La₃₆Ti₈ oxide", "nominal_atomic_percent": {"La": 12.77, "O": 64.54, "Si": 19.86, "Ti": 2.84}, "how_its_cells_were_made": "The learned potential PET-MAD-S 1.6 cooled 6 melts of about 100 atoms (starting temperature 3900 to 4300 K) at 85 to 95 K/ps, with its pressure corrected to DFT's, to 45% of their starting temperature, and then to 300 K in a few ps. VASP, in r²SCAN+rVV10 without spin, then relaxed each glass's atoms and volume at 0 K. Springs kept the hot anions from pairing. So fast a quench leaves more disorder than a real glass has, and the composition may really crystallise or unmix.", "cell": "Number 4 of 6. One cell's values scatter about the glass's.", "atoms_in_the_cell": {"La": 14, "O": 65, "Si": 20, "Ti": 2}, "structure": {"method": "A learned potential's quench, last relaxed in r²SCAN+rVV10 by our DFT code.", "cubic_cell_side_angstrom": 11.118, "positions_angstrom": {"La": [[9.67, 7.96, 8.94], [7.17, 3.49, 1.53], [0.72, 3.54, 1.82], [3.41, 2.38, 8.36], [4.61, 1.88, 4.87], [1.02, 4.1, 5.82], [2.68, 7.33, 3.45], [10.82, 0.48, 7.58], [7.4, 7.7, 1.22], [3.16, 10.75, 2.06], [8.89, 2.42, 4.46], [5.15, 9.82, 8.45], [6.05, 5.63, 9.7], [8.58, 9.05, 4.42]], "O": [[0.38, 6.27, 6.85], [1.21, 10.82, 5.81], [10.57, 4.47, 4.0], [0.7, 5.97, 2.29], [8.42, 6.24, 5.42], [2.24, 2.07, 6.18], [0.76, 9.38, 8.72], [1.71, 4.19, 8.11], [10.03, 8.55, 6.47], [5.46, 8.03, 10.37], [7.28, 9.91, 2.67], [3.68, 6.32, 11.08], [1.59, 8.17, 5.91], [8.64, 0.45, 0.38], [1.61, 4.65, 10.68], [3.08, 5.92, 5.83], [7.28, 1.46, 2.83], [3.51, 8.55, 7.34], [3.92, 11.1, 6.77], [10.8, 10.8, 1.72], [8.59, 6.34, 10.47], [3.44, 9.36, 4.41], [2.48, 3.89, 3.82], [10.91, 1.58, 11.07], [0.09, 1.9, 4.83], [6.3, 2.45, 10.79], [9.05, 6.1, 2.77], [6.84, 11.07, 9.83], [6.79, 1.57, 5.66], [5.91, 5.86, 6.04], [8.01, 1.67, 7.91], [1.36, 9.03, 2.37], [2.23, 1.84, 0.71], [4.18, 6.08, 7.99], [6.45, 5.54, 0.74], [1.43, 1.39, 9.12], [2.91, 8.7, 10.27], [0.19, 8.62, 0.06], [8.98, 0.24, 5.84], [4.97, 3.2, 2.97], [10.63, 5.39, 9.36], [7.45, 4.37, 3.81], [4.48, 3.73, 6.64], [7.04, 7.29, 3.58], [4.13, 4.03, 9.98], [4.48, 0.67, 9.75], [4.06, 8.46, 1.55], [4.28, 5.8, 3.21], [8.28, 9.02, 10.61], [5.64, 0.22, 1.01], [6.9, 10.34, 7.08], [9.39, 10.57, 9.02], [10.08, 2.98, 7.2], [7.73, 4.19, 6.95], [9.72, 8.56, 2.31], [3.15, 4.24, 1.43], [7.62, 6.7, 7.94], [9.73, 4.22, 0.6], [10.86, 7.15, 4.4], [9.82, 2.07, 2.26], [1.64, 10.69, 10.95], [8.51, 3.89, 9.37], [2.43, 0.96, 3.79], [5.07, 0.11, 3.42], [1.71, 6.7, 9.01]], "Si": [[7.43, 5.78, 6.64], [3.22, 4.78, 11.05], [6.4, 0.14, 2.52], [0.07, 7.57, 5.95], [11.05, 9.17, 1.65], [7.82, 5.92, 3.9], [9.39, 4.94, 10.35], [1.37, 9.27, 10.19], [9.98, 0.94, 1.14], [1.12, 5.2, 9.21], [10.58, 5.94, 3.3], [1.48, 1.14, 5.05], [8.64, 3.19, 7.89], [8.34, 10.58, 10.23], [1.33, 1.15, 10.71], [4.04, 7.9, 0.05], [5.8, 0.95, 10.66], [4.46, 5.32, 6.56], [7.59, 0.61, 6.66], [3.8, 4.31, 2.94]], "Ti": [[2.86, 9.79, 5.99], [2.52, 7.02, 7.37]]}}, "density": {"method": "The volume that VASP's r²SCAN+rVV10 gave after the learned potential's quench.", "known_error": "It was 4% from the measured density (root mean square) in 45 oxide glasses and dense films.", "g_per_cm3": 4.4}, "thermal_conductivity": {"method": "Calculated by the harmonic theory of Allen and Feldman, in r²SCAN+rVV10 without spin, by our plane-wave PAW DFT code. That relaxed the cell's atoms again at its volume, to 0.003 eV/Å, and found its force constants by perturbation theory, at 500 eV and Γ. They were interpolated to 4×4×4 wavevectors, with the long-ranged forces of the Born charges. A mode's diffusivity sums its couplings to the others by the heat flux, and we gave that sum's delta function a Gaussian's standard deviation of 1.2 meV, which is four spacings of the lower half of the modes. The modes have Bose–Einstein statistics, and the structure is frozen at every temperature. Anharmonicity, the long free paths of sound waves, any electrons' heat and a film's interfaces are left out.", "known_error": "It usually reads low, and it failed its check on films. For about 55 bulk oxide glasses at room temperature, it gave a median 0.8 of the measured value, and 0.65 to 1.1 for eight in ten. About a quarter of those were measured as diffusivities, which we multiplied by our own heat capacities. For 19 oxide and nitride films the median was 0.8 too, but that range was 0.5 to 1.6, and it predicted the changes between one laboratory's films no better than assuming none. In–Zn and In–Ga–Zn oxides read 0.45 to 0.75, and no oxide of Hf or Zr could be checked. Other temperatures are nearly unchecked, and the cold values can be much lower still, as Si₃N₄'s was at 100 K.", "at_300_k_w_per_m_k": 0.668, "along_x_y_and_z_at_300_k_w_per_m_k": [0.655, 0.685, 0.663], "by_temperature_w_per_m_k": {"100 K": 0.371, "150 K": 0.49, "200 K": 0.57, "250 K": 0.626, "300 K": 0.668, "400 K": 0.723, "500 K": 0.756, "600 K": 0.778}}, "dielectric_response": {"method": "Perturbation theory in r²SCAN+rVV10 by our DFT code, on a shifted 2×2×2 mesh, with the ions' part from the harmonic modes at Γ. One soft mode can dominate that part in a cell.", "known_error": "These weren't themselves checked against measurements. In 356 oxide cells both constants were a median 2% above those of a method in VASP, whose static constant erred by about 25% against measured oxides. That one was 1.6 to 1.8 times too high for five of nine films with much La or Zr, and only 0.4 to 0.6 of the four highest measured constants, those of Nb₂O₅, SrTa₂O₆, LaLuO₃ and a bismuth borate.", "electronic_dielectric_constant": 3.26, "static_dielectric_constant": 14.5, "mean_born_charges_e": {"La": 4.09, "O": -2.01, "Si": 3.26, "Ti": 3.98}}, "run_times": ["r²SCAN+rVV10 relaxation, perturbation theory with a field and Allen–Feldman sums in our DFT code (101 atoms): 539 s on 16 vCPUs (AMD EPYC)."]}